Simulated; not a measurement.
{"formula": "HgBeSe2", "space_group": "I-42d", "property": "point defect", "of": {"defect": "Co on Hg's site"}, "method": {"name": "HSE06 supercell at one k-point, with the atoms held where r²SCAN left them after a search in PBEsol, and corrected for its size", "program": "VASP 6.6.1, with our DFT code for the band gap and the permittivities, and pydefect 0.10.1 for the correction", "known_error": "Twelve levels of V to Ni in five semiconductors, none an oxide or halide, lay 0.2 eV too near the valence band on average and up to 0.75."}, "notes": ["Charges from +3 to −1 were calculated, in a supercell of 48 atoms whose images lie 10.6 Å apart. There, at one mean-value k-point, away from Γ, VASP relaxed 26 defect structures with PBEsol, and then, with r²SCAN, the best at each charge that the defect held. A relaxation stops, often at its first step in the second functional, once it is predicted to gain under 4 meV more in the first or 8 meV in the second, and that gain is counted. One that runs out of steps may have up to 50 meV left. The size correction (after Kumagai and Oba) uses a static permittivity of 14.3 to 17.9 by axis.", "Where Co has a partly filled d or f shell, its levels are less sure, since its structures and spins come from semilocal functionals, and a hybrid too can misplace such a shell.", "Only the nearest neighbours are listed, so longer bonds may be left out.", "The remaining notes are on the crystal's structure and ground state.", "The gap in r²SCAN is typically 20 to 30% too narrow, by our tests."], "values": {"host_band_gap_eV": 1.86, "stable_charges": [0], "transition_levels": []}, "structure": {"cell": {"a": 5.743, "c": 10.849}, "sites": [["Hg", "4a", 0, 0, 0], ["Be", "4b", 0, 0, 0.5], ["Se", "8d", 0.3128, 0.25, 0.125]], "relaxed_in": "r²SCAN", "starting_structure": "a calculated one from the Alexandria database"}, "ground_state": {"method": "r²SCAN", "program": "our DFT code", "energy_above_hull_meV_per_atom": 30, "magnetic_order": "none"}, "notes_on_the_results": {"notes": ["VASP then ran HSE06 on three of the defect's structures and on the perfect cell, with the atoms held. Those are the states that were stable in r²SCAN or might become so, with any other spin that lay lowest in PBEsol but that neither of the two could hold, and the hybrid hasn't tested any other charge. The valence-band top is the perfect cell's highest level, moved by r²SCAN's step from its k-point to the true top, and the gap of 1.9 eV is HSE06's by our DFT code. These values leave out spin–orbit coupling, which narrows the ground state's gap by 0.08 eV.", "The defect is neutral at every Fermi level, with no level found in the gap. No positive state was found to be stable in the gap. No negative state was found to be stable in the gap (though the crossing (0/−1) lies only 0.26 eV inside the conduction band).", "Counting from the valence-band top, the study from r²SCAN's energies, in the same gap, has (0/−1) at 1.85 eV.", "At a charge of 0, with three unpaired electrons and 93% of the atoms' spin on one Co, it has 4 Se at 2.48 Å, where Hg had 4 Se at 2.67 Å.", "In HSE06 some of the charge is in a band at a charge of +1, so that state is left out."]}, "run_times": {"this_property": ["Our DFT code, r²SCAN single point (8 atoms, 75 k-points): 6 s on 4 vCPUs (AMD EPYC).", "Our DFT code, HSE06 single point with band energies (8 atoms, 75 k-points, bands at 1 k-point): 32 s on 16 vCPUs (AMD EPYC).", "Our DFT code, r²SCAN single point with band energies (8 atoms, 5×5×5 k-mesh, bands at 4 k-points): 8 s on 4 vCPUs (AMD EPYC).", "Our DFT code, r²SCAN DFPT Γ-point phonons, permittivity and Born charges with their ground state (8 atoms, 147 k-points, further k-points of its own for the field's response): 46 s on 16 vCPUs (AMD EPYC).", "pydefect, finite-size charge corrections, 31 runs: 2 to 5 s each on 4 vCPUs, summing to 69 s.", "Its runs, timed or not, include those on the perfect crystal, and the semilocal search for the defect's structures."]}}